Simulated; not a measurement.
{"formula": "Ag2In2Se3S", "space_group": "C2", "property": "point defect", "of": {"defect": "Pr on Ag's site"}, "method": {"name": "HSE06 supercell at one k-point, with the atoms held where r²SCAN+rVV10 left them after a search in PBEsol, and corrected for its size, with the 4f electrons of Pr held in the core, as many as Pr³⁺ has", "program": "VASP 6.6.1, with our DFT code for the band gap and the permittivities, and pydefect 0.10.1 for the correction", "known_error": "This sort of defect wasn't checked systematically, but donors' levels deeper than 0.1 eV were 0.3 eV from measured ones on average, and anion vacancies' 0.5 eV; any level at which the 4f shell of Pr gains or loses an electron is missing, and so is any charge that needs one."}, "notes": ["Charges from +2 to 0 were calculated, in a supercell of 48 atoms whose images lie 11.3 Å apart. There, at one mean-value k-point, away from Γ, VASP relaxed eight defect structures with PBEsol, and then, with r²SCAN+rVV10, the best at each charge that the defect held. A relaxation stops, often at its first step in the second functional, once it is predicted to gain under 4 meV more in the first or 8 meV in the second, and that gain is counted. One that runs out of steps may have up to 50 meV left. The size correction (after Kumagai and Oba) uses a static permittivity of 10.5 to 11.5 by axis.", "Only the nearest neighbours are listed, so longer bonds may be left out.", "A shallow level's depth isn't the hybrid's own, since the model takes its mass and permittivity from the study in r²SCAN.", "The remaining notes are on the crystal's structure and ground state.", "r²SCAN+rVV10 puts Cu's and Ag's filled d levels too high, so such a compound's gap is typically 0.6 to 1.1 eV too narrow, and can close."], "caution": "Some of these results are doubtful; see the notes after them.", "values": {"host_band_gap_eV": 1.17, "stable_charges": [2, 1, 0], "further_charges_may_be_stable": true, "transition_levels": [{"charges": "+2/+1", "above_valence_band_eV": 1.11, "below_conduction_band_eV": 0.05, "kind": "shallow donor"}, {"charges": "+1/0", "above_valence_band_eV": 1.15, "below_conduction_band_eV": 0.01, "kind": "shallow donor"}]}, "structure": {"cell": {"a": 13.032, "b": 6.131, "c": 5.966, "beta": 117.44}, "sites": [["Ag", "4c", 0.1118, 0, 0.8065], ["In", "4c", 0.1266, 0.5084, 0.3721], ["Se", "2a", 0, 0.7637, 0], ["Se", "4c", 0.2403, 0.2386, 0.2365], ["S", "2b", 0, 0.292, 0.5]], "relaxed_in": "r²SCAN+rVV10", "starting_structure": "a calculated one, made by putting other elements into a structure from the Materials Project or the Crystallography Open Database and relaxing it with the learned potential PET-OMat"}, "ground_state": {"method": "r²SCAN+rVV10", "program": "our DFT code", "energy_above_hull_meV_per_atom": 2, "magnetic_order": "none"}, "notes_on_the_results": {"notes": ["VASP then ran HSE06 on two of the defect's structures and on the perfect cell, with the atoms held. Those are the states that were stable in r²SCAN or might become so, and the hybrid hasn't tested any other charge. The valence-band top is the perfect cell's highest level, moved by r²SCAN's step from its k-point to the true top, and the gap of 1.2 eV is HSE06's by our DFT code.", "As the Fermi level rises through the gap, the defect's charge goes from +2 to +1, then 0. (+2/+1) is shallow: no deeper state of its electron was found, and a hydrogen-like model with a calculated band mass of 0.12 free-electron masses binds it by roughly 0.054 eV. (+1/0) is shallow: no deeper state of its electron was found, and a hydrogen-like model with a calculated band mass of 0.12 free-electron masses binds it by roughly 0.013 eV. No negative state was found to be stable in the gap.", "Counting from the valence-band top, the study from r²SCAN+rVV10's energies, in the same gap, has (+2/+1) shallow, about 0.054 eV from the conduction-band bottom by a hydrogen-like model; (+1/0) shallow, about 0.013 eV from the conduction-band bottom by a hydrogen-like model.", "At a charge of +2, it has 1 S at 2.74 Å and 3 Se at 2.87 Å, where Ag had 1 S at 2.49 Å and 3 Se at 2.61 to 2.75 Å.", "In HSE06 some of the charge is in a band at a charge of +1, so that state is left out.", "The 4f electrons of Pr are held in the core, so any band edge, level or trapping that they would bring is left out. No run was made at a negative charge, since the search stops where PBEsol shows no level of the defect's own for more electrons, so such a state isn't ruled out.", "These further numbers aren't settled. A state at a charge of +1 isn't counted, since some of the charge is in a band. If it is counted, then by HSE06's own states, at +2 and +1, (+2/+1) lies 0.45 eV inside the conduction band. The energy of so spread an electron depends on the cell. At its one k-point, the perfect crystal's lowest empty level lies 0.95 eV above the conduction-band bottom, and the electron gains up to 0.10 eV by exchange with itself."]}, "run_times": {"this_property": ["Our DFT code, r²SCAN single point, 2 runs (8 atoms): 6 s (50 k-points) and 24 s (200 k-points) on 4 vCPUs (AMD EPYC).", "Our DFT code, r²SCAN single point with band energies (8 atoms, 135 k-points, bands at 179 k-points): 15 s on 16 vCPUs (AMD EPYC).", "Our DFT code, r²SCAN single point with band energies, 2 runs (8 atoms): 18 s (135 k-points, bands at 5 k-points) and 23 s (5×5×5 k-mesh, bands at 4 k-points) on 4 vCPUs (AMD EPYC).", "Our DFT code, HSE06 single point (8 atoms, 75 k-points): 78 s on 16 vCPUs (AMD EPYC).", "Our DFT code, r²SCAN DFPT Γ-point phonons, permittivity and Born charges with their ground state (8 atoms, 200 k-points, further k-points of its own for the field's response): 2.3 min on 16 vCPUs (AMD EPYC).", "pydefect, finite-size charge corrections, 6 runs: 2 to 3 s each on 4 vCPUs, summing to 15 s.", "Its runs, timed or not, include those on the perfect crystal, and the semilocal search for the defect's structures."]}}